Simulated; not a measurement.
{"formula": "Ti6Rh5Au", "space_group": "Immm", "property": "plasma frequency and Fermi velocity", "method": {"name": "r²SCAN", "program": "The DFT code and BoltzTraP2 26.3.1", "known_error": "In our tests on 28 metals, its plasma frequencies missed the measured ones by 13% in the median and were mostly too high, most of all in the magnets Fe and FeSn, at 1.7 and 2.6 times the measured."}, "notes": ["BoltzTraP2 interpolated the bands from 1800 irreducible k-points. The sums over the Fermi surface are at 300 K, without spin–orbit coupling. The plasma frequency is Drude's, unscreened. All electrons are taken to have one mean free path λ, which isn't calculated. Correlations that make electrons heavier are left out.", "These are the figures of the magnetic order that is given, and can change much with that order."], "caution": "The crystal's structure or ground state is in some doubt; see the notes after the results.", "values": {"plasma_frequency_eV": 3.91, "rms_fermi_velocity_1e5_m_per_s": 3.08, "resistivity_times_mean_free_path_1e-16_ohm_m2": 11.9, "lowest_plasma_frequency_eV": 3.68, "highest_plasma_frequency_eV": 4.21, "resistivity_times_mean_free_path_along_best_axis_1e-16_ohm_m2": 10.8, "resistivity_times_mean_free_path_along_worst_axis_1e-16_ohm_m2": 13.5}, "structure": {"cell": {"a": 4.101, "b": 7.156, "c": 12.29}, "sites": [["Ti", "4g", 0, 0.2347, 0], ["Ti", "8l", 0, 0.2572, 0.3304], ["Rh", "2b", 0, 0.5, 0.5], ["Rh", "4i", 0, 0, 0.1696], ["Rh", "4j", 0.5, 0, 0.3372], ["Au", "2c", 0.5, 0.5, 0]], "relaxed_in": "r²SCAN", "starting_structure": "a calculated one from the Alexandria database"}, "ground_state": {"method": "r²SCAN", "program": "dft", "energy_above_hull_meV_per_atom": 48, "magnetic_order": "antiferromagnetic"}, "notes_on_the_results": {"notes": ["The plasma frequency is 4.21 eV along b, 3.81 along a and 3.68 along c, with a root mean square of 3.91. On their own k-mesh, these sums have 0.93 states per eV and atom at the Fermi level.", "The resistivity times λ is 10.8 × 10⁻¹⁶ Ω m² along b, 11.7 along a and 13.5 along c, with a harmonic mean of 11.9.", "The remaining notes are on the crystal's structure and ground state.", "DFT often gives a metal weak moments that the real one lacks, so this one's may not be real."]}, "run_times": {"this_property": ["r²SCAN single point with band energies, 22 runs (24 atoms, 240 k-points, spin-polarised): from 1.9 min (bands at 48 k-points) to 6.8 min (bands at 257 k-points) on 16 vCPUs (Intel Xeon), summing to 78 min.", "BoltzTraP2, band interpolation and Boltzmann transport, 5 runs (24 atoms): from 6 s (38 bands, 48 irreducible k-points) to 38 s (42 bands, 1,800 irreducible k-points) on 4 vCPUs, summing to 75 s.", "Together these used 21 vCPU-hours."]}}